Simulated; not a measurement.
{"material": "amorphous SiO₂/largely crystalline HfO₂ with an oxide layer of Ho, at 10.9×10¹⁴ cations/cm²", "family": "thinner and thicker dipole layers between amorphous silica and largely crystalline hafnia", "design": {"dopant": "Ho", "codopant": null, "share": 50, "cations": 12}, "added_cations_1e14_per_cm2": {"Ho": 10.88}, "method": "Learned potentials made this structure. NEP89 quenched the two films, and PET-MAD relaxed them, and then, with every mass set to 25 u, melted the middle of the stack at 5000 K, held it at 3200 K for 4.5 ps, cooled it to 1400 K in 9 ps and then to 100 K, and relaxed it. r²SCAN in our DFT code at 500 eV (PAW, Γ point, dipole correction) then relaxed it for up to 12 steps, towards 0.12 eV/Å. Atoms tagged 0 stayed where the potentials put them, and those tagged 2 moved as one body. The undoped stacks' and crystalline oxides' values were calculated beforehand in our DFT code, with the same PAW files. A threshold shift is the vacuum step of a blank, which is the same stack with a layer of HfO₂, less this stack's. The learned potential is poor for open 4f shells, so it melted Y in place of Ho, and only the DFT relaxation tells the two apart. There Ho is trivalent, with its 4f electrons held in the core, so their levels are left out of the gap. The blank's layer has as many cations as this one. What HSE06 adds to the blank is taken from a blank with eight. No cell was tested for whether bonds still join the silica to the hafnia.", "check_against_measurements": "At this dose the method failed its check. With La, Al and Y, mean shifts from the blank were 0.37 V off, where predicting no shift gives 0.29, though the three came out in the measured order. From the stack with no layer, which wasn't the check's zero, they were 0.20 V off. The measured values were interpolated or scaled from other doses, and the other elements and quantities are unchecked at this one. No measured shift was compared for Ho.", "limits": "There is no silicon channel, gate metal or fixed charge, and the layer was put at the interface by hand. The potentials have no explicit long-range electrostatics. PET-MAD's energies favour large dipoles more than r²SCAN's do, so it probably exaggerates differences between layers. The slab's free faces can set its gap. The melt's height is fixed by an assumed volume for each oxide, which the added thickness mostly repeats.", "note": "This is one small glass. Its step scatters from glass to glass by 0.6 to 1.2 V, depending on the layer, so only the mean of many is a prediction. A state's shares are as our DFT code divides it among the atoms, and another division would give other shares.", "caution": "Some of these results are doubtful; see the notes after them.", "zero_of_the_shifts": "The blank only adds HfO₂ to HfO₂, which should shift nothing, yet its vacuum step lies 0.41 ± 0.05 V from that of the stack with no layer, for an unknown cause. So the zero of these shifts is unsure by about that much, and those from the blank were mostly more negative than the measured ones.", "threshold_shift_of_all_cells_V": {"mean": -0.715, "standard_error": 0.075, "cells": 128, "mean_from_the_stack_with_no_layer": -0.305}, "r2SCAN": {"vacuum_step_hafnia_less_silica_eV": -1.044, "slab_gap_eV": 4.178, "highest_filled_state_shares": {"Si": 0.0, "O": 0.95, "Hf": 0.04, "Ho": 0.0}, "lowest_empty_state_shares": {"Si": 0.07, "O": 0.59, "Hf": 0.03, "Ho": 0.3}, "threshold_shift_V": -0.384, "largest_force_left_eV_per_angstrom": 0.091, "dopants": {"Ho": {"effective_coordination_number": 5.36, "oxygen_bond_angstrom": 2.26, "share_of_its_oxygens_on_Si": 0.39, "share_of_its_oxygens_on_Hf": 0.53}}, "Si_O_Si_bridges": 41, "oxygens_on_one_Si": 14, "O_O_bonds": 0}, "structure_from_the_learned_potentials": {"cell_angstrom": [10.5, 10.5, 31.0], "elements": "Si Si O O O Si O Si Si O O Si O O Si O O O O O O Si O O Si Si Si Si O O O Si O O O O Si O Si O O O O O Si O O O Si O O Si O Si O O Si O O O Si O Si O O O O O Si O Si O O O O Hf O Hf O Hf O O Hf O Hf Hf O O Hf O O O Hf O Hf O Hf O O O Hf O Hf O Hf Hf O Hf O O O O O O O O O O O O Hf O O O O Hf Hf O O Hf O O O Hf Hf Hf O Hf O O Hf O O O O O O O O Ho Ho Ho Ho O Ho Ho O O O Ho O O O Ho O Ho Ho O O O Ho Ho O O", "tags": "011011000100011110110110101111011001110111111100100100111010000011000100212111112222122221121212211111221112212111212121221212121222212221112211111111111111111111111111111111", "positions_angstrom": [[5.265, 9.789, 6.463], [7.52, 5.78, 9.548], [3.669, 6.317, 11.729], [4.364, 3.748, 6.868], [8.722, 5.454, 10.632], [2.018, 6.378, 12.105], [2.082, 4.79, 7.519], [4.171, 7.804, 8.477], [0.012, 1.104, 7.19], [1.371, 7.718, 12.658], [4.382, 6.175, 8.196], [0.307, 8.926, 6.199], [2.952, 1.602, 7.673], [7.352, 8.595, 14.575], [8.983, 9.186, 11.328], [9.06, 5.562, 15.37], [7.152, 6.09, 13.63], [5.263, 8.869, 7.841], [10.417, 3.659, 11.632], [6.998, 2.272, 10.805], [6.665, 4.502, 8.989], [5.019, 7.174, 11.172], [1.792, 2.936, 9.416], [0.81, 10.486, 6.302], [6.717, 0.985, 11.787], [8.231, 9.89, 6.436], [1.253, 9.325, 12.653], [7.165, 7.661, 13.245], [0.709, 3.2, 14.184], [2.021, 5.348, 13.343], [0.596, 0.721, 8.688], [7.09, 6.429, 18.151], [8.655, 3.866, 13.526], [3.448, 6.298, 5.827], [4.139, 8.991, 5.537], [8.499, 8.06, 12.407], [3.528, 0.543, 11.631], [5.149, 0.47, 11.544], [2.056, 1.378, 9.006], [4.025, 0.607, 15.789], [9.219, 8.347, 9.99], [7.814, 10.316, 11.337], [6.343, 6.589, 10.4], [6.671, 4.16, 15.31], [10.249, 4.866, 10.566], [4.974, 3.863, 11.055], [1.498, 8.148, 5.408], [10.365, 4.466, 8.995], [9.983, 3.029, 13.081], [6.758, 9.815, 5.777], [2.825, 8.132, 7.618], [5.996, 3.291, 9.964], [8.307, 6.558, 8.288], [2.994, 7.885, 6.011], [4.245, 8.087, 10.064], [2.911, 0.659, 10.136], [7.859, 4.883, 14.499], [8.932, 0.849, 6.827], [0.948, 9.966, 14.084], [9.318, 9.075, 5.509], [3.603, 5.219, 7.088], [0.397, 2.699, 7.08], [4.455, 2.186, 7.475], [5.073, 0.924, 6.638], [6.842, 1.232, 13.39], [1.038, 5.859, 10.898], [5.297, 2.321, 8.874], [10.45, 8.149, 7.617], [1.056, 3.74, 8.188], [5.713, 7.907, 12.474], [9.045, 8.014, 8.446], [8.076, 9.159, 7.869], [2.089, 5.751, 25.533], [5.59, 10.176, 21.809], [9.084, 5.75, 25.529], [0.36, 0.456, 17.892], [9.091, 6.897, 21.278], [3.8, 5.96, 21.428], [2.049, 9.887, 21.983], [7.516, 0.566, 21.491], [9.078, 2.941, 25.589], [2.083, 0.5, 25.539], [0.336, 1.792, 25.167], [0.339, 0.538, 23.583], [9.005, 3.295, 20.177], [9.091, 9.63, 24.069], [9.089, 0.502, 25.54], [0.335, 3.265, 23.78], [3.836, 7.04, 25.165], [3.66, 10.07, 20.039], [5.47, 9.694, 18.134], [5.586, 8.19, 25.592], [7.191, 5.972, 21.438], [5.582, 0.5, 25.525], [2.085, 8.639, 20.29], [7.344, 0.533, 23.582], [2.087, 4.378, 24.061], [0.344, 4.332, 19.804], [2.106, 4.704, 21.982], [1.983, 5.104, 17.124], [5.606, 3.472, 19.218], [5.527, 7.285, 21.63], [9.082, 4.376, 24.063], [7.322, 5.787, 23.583], [0.41, 5.759, 21.385], [3.59, 0.946, 21.497], [1.794, 1.967, 18.179], [5.579, 4.38, 24.065], [2.089, 2.942, 25.59], [9.168, 4.497, 21.921], [2.086, 8.192, 25.591], [0.592, 7.282, 15.907], [1.874, 1.882, 21.254], [3.973, 3.416, 17.71], [7.341, 8.511, 23.78], [9.218, 1.874, 21.582], [5.582, 5.748, 25.543], [9.113, 9.842, 21.959], [3.824, 0.531, 23.578], [3.753, 7.558, 19.708], [5.587, 9.622, 24.062], [5.579, 2.94, 25.59], [2.022, 7.163, 21.648], [3.838, 8.507, 23.772], [7.402, 9.755, 19.959], [3.831, 1.791, 25.159], [2.229, 3.884, 18.717], [3.834, 3.255, 23.764], [5.55, 4.695, 21.892], [7.336, 7.04, 25.167], [0.339, 8.511, 23.77], [0.341, 5.788, 23.578], [7.329, 3.26, 23.77], [0.333, 0.672, 21.546], [0.339, 7.044, 25.161], [2.088, 9.628, 24.063], [3.841, 5.784, 23.581], [5.429, 8.788, 20.123], [4.408, 2.059, 20.074], [0.394, 9.986, 19.911], [7.332, 1.794, 25.161], [9.092, 8.19, 25.592], [8.727, 6.501, 18.13], [3.746, 4.743, 19.806], [7.42, 4.564, 19.932], [4.0, 7.238, 16.192], [0.052, 0.963, 15.995], [7.214, 0.422, 15.975], [9.456, 1.761, 18.761], [5.465, 8.944, 16.085], [2.129, 7.513, 17.34], [1.936, 1.275, 14.765], [4.604, 5.05, 16.273], [6.045, 2.175, 17.692], [7.504, 0.626, 18.145], [9.22, 8.312, 19.665], [9.288, 9.489, 17.629], [7.119, 2.049, 20.128], [6.768, 7.384, 16.866], [8.875, 0.259, 14.546], [9.651, 1.488, 13.051], [0.807, 7.349, 19.358], [10.468, 9.71, 11.718], [8.978, 7.647, 16.268], [6.809, 7.21, 19.569], [0.776, 5.226, 15.227], [3.83, 0.884, 18.058], [2.771, 9.719, 12.194], [4.09, 3.536, 14.689], [3.015, 1.715, 12.649], [5.787, 2.022, 15.294], [3.577, 3.84, 12.651], [2.048, 9.693, 17.816], [6.065, 5.176, 17.95]]}, "structure_after_r2SCAN": {"cell_angstrom": [10.5, 10.5, 31.0], "elements": "Si Si O O O Si O Si Si O O Si O O Si O O O O O O Si O O Si Si Si Si O O O Si O O O O Si O Si O O O O O Si O O O Si O O Si O Si O O Si O O O Si O Si O O O O O Si O Si O O O O Hf O Hf O Hf O O Hf O Hf Hf O O Hf O O O Hf O Hf O Hf O O O Hf O Hf O Hf Hf O Hf O O O O O O O O O O O O Hf O O O O Hf Hf O O Hf O O O Hf Hf Hf O Hf O O Hf O O O O O O O O Ho Ho Ho Ho O Ho Ho O O O Ho O O O Ho O Ho Ho O O O Ho Ho O O", "tags": "011011000100011110110110101111011001110111111100100100111010000011000100212111112222122221121212211111221112212111212121221212121222212221112211111111111111111111111111111111", "positions_angstrom": [[5.265, 9.789, 6.463], [7.514, 5.782, 9.541], [3.674, 6.299, 11.686], [4.364, 3.748, 6.868], [8.715, 5.47, 10.623], [2.027, 6.37, 12.068], [2.082, 4.79, 7.519], [4.171, 7.804, 8.477], [0.012, 1.104, 7.19], [1.414, 7.688, 12.699], [4.382, 6.175, 8.196], [0.307, 8.926, 6.199], [2.952, 1.602, 7.673], [7.386, 8.656, 14.421], [9.048, 9.175, 11.335], [8.995, 5.581, 15.257], [7.111, 6.101, 13.528], [5.263, 8.869, 7.841], [10.419, 3.688, 11.614], [7.045, 2.251, 10.731], [6.665, 4.502, 8.989], [5.009, 7.175, 11.145], [1.798, 2.938, 9.416], [0.81, 10.486, 6.302], [6.735, 0.993, 11.728], [8.231, 9.89, 6.436], [1.371, 9.296, 12.659], [7.168, 7.664, 13.142], [0.64, 3.216, 14.142], [1.999, 5.3, 13.268], [0.596, 0.721, 8.688], [6.958, 6.514, 17.916], [8.585, 3.843, 13.451], [3.448, 6.298, 5.827], [4.139, 8.991, 5.537], [8.514, 7.973, 12.297], [3.564, 0.49, 11.588], [5.187, 0.444, 11.476], [2.056, 1.378, 9.006], [3.938, 0.687, 15.629], [9.296, 8.41, 9.959], [7.865, 10.305, 11.407], [6.337, 6.604, 10.371], [6.58, 4.194, 15.195], [10.242, 4.89, 10.553], [5.001, 3.835, 11.062], [1.498, 8.148, 5.408], [10.365, 4.466, 8.995], [9.932, 3.018, 13.03], [6.758, 9.815, 5.777], [2.825, 8.132, 7.618], [6.012, 3.285, 9.952], [8.307, 6.558, 8.288], [2.994, 7.885, 6.011], [4.233, 8.098, 10.052], [2.942, 0.666, 10.104], [7.794, 4.886, 14.403], [8.932, 0.849, 6.827], [1.246, 9.975, 14.078], [9.318, 9.075, 5.509], [3.603, 5.219, 7.088], [0.397, 2.699, 7.08], [4.455, 2.186, 7.475], [5.073, 0.924, 6.638], [6.81, 1.309, 13.316], [1.027, 5.894, 10.858], [5.297, 2.321, 8.874], [10.45, 8.149, 7.617], [1.056, 3.74, 8.188], [5.7, 7.94, 12.424], [9.045, 8.014, 8.446], [8.076, 9.159, 7.869], [1.939, 5.91, 25.227], [5.431, 10.322, 21.524], [8.934, 5.91, 25.224], [0.21, 0.484, 17.65], [8.916, 7.032, 21.052], [3.645, 6.083, 21.124], [1.892, 10.052, 21.68], [7.364, 0.707, 21.209], [8.928, 3.101, 25.283], [1.933, 0.66, 25.233], [0.186, 1.952, 24.861], [0.19, 0.698, 23.277], [8.887, 3.433, 19.902], [8.941, 9.789, 23.764], [8.939, 0.662, 25.235], [0.185, 3.425, 23.475], [3.687, 7.2, 24.859], [3.524, 10.168, 19.766], [5.34, 9.77, 17.89], [5.436, 8.35, 25.286], [7.048, 6.095, 21.148], [5.432, 0.66, 25.22], [1.918, 8.761, 20.01], [7.194, 0.693, 23.277], [1.937, 4.538, 23.756], [0.219, 4.414, 19.484], [1.946, 4.843, 21.658], [1.923, 5.168, 16.93], [5.491, 3.568, 18.965], [5.366, 7.416, 21.358], [8.932, 4.536, 23.757], [7.172, 5.946, 23.277], [0.283, 5.932, 21.031], [3.427, 1.058, 21.197], [1.695, 1.992, 17.698], [5.43, 4.54, 23.76], [1.939, 3.102, 25.284], [9.037, 4.628, 21.601], [1.937, 8.352, 25.285], [0.516, 7.319, 15.768], [1.707, 1.978, 20.758], [3.873, 3.464, 17.454], [7.191, 8.671, 23.474], [9.07, 2.014, 21.314], [5.432, 5.908, 25.238], [8.961, 9.982, 21.653], [3.674, 0.691, 23.272], [3.583, 7.648, 19.407], [5.437, 9.782, 23.756], [5.429, 3.1, 25.284], [1.917, 7.321, 21.407], [3.688, 8.667, 23.466], [7.242, 9.866, 19.706], [3.682, 1.951, 24.853], [2.121, 3.88, 18.478], [3.684, 3.414, 23.458], [5.41, 4.812, 21.584], [7.186, 7.2, 24.861], [0.19, 8.671, 23.464], [0.191, 5.948, 23.272], [7.179, 3.42, 23.465], [0.166, 0.807, 21.235], [0.189, 7.204, 24.855], [1.938, 9.788, 23.758], [3.691, 5.944, 23.275], [5.272, 8.895, 19.865], [4.271, 2.157, 19.788], [0.204, 10.04, 19.657], [7.182, 1.954, 24.855], [8.942, 8.35, 25.287], [8.596, 6.588, 17.935], [3.599, 4.821, 19.526], [7.297, 4.688, 19.634], [3.912, 7.306, 15.985], [-0.18, 0.905, 15.764], [6.999, 0.411, 15.8], [9.353, 1.798, 18.537], [5.39, 9.029, 15.867], [2.101, 7.539, 17.142], [1.862, 1.356, 14.75], [4.47, 5.114, 16.053], [5.94, 2.243, 17.447], [7.381, 0.696, 17.917], [9.037, 8.432, 19.456], [9.112, 9.534, 17.42], [6.984, 2.175, 19.849], [6.674, 7.464, 16.623], [8.636, 0.284, 14.384], [9.62, 1.479, 12.953], [0.601, 7.37, 19.239], [10.516, 9.669, 11.804], [8.914, 7.693, 16.103], [6.661, 7.323, 19.313], [0.688, 5.279, 15.098], [3.74, 0.95, 17.818], [2.856, 9.61, 12.05], [4.024, 3.567, 14.513], [3.019, 1.636, 12.616], [5.661, 2.099, 15.166], [3.466, 3.768, 12.523], [1.894, 9.676, 17.683], [5.902, 5.285, 17.711]]}, "notes_on_the_results": {"known_limit": "Where our DFT code holds a lanthanide's 4f shell in the core, it uses pslibrary's PAW files with an added f projector. That projector was set by agreement with VASP, so a repeat in VASP isn't wholly independent. "}, "run_times": ["melt and quench of 2 cells with the learned potential PET-MAD, 64 runs (174 atoms): 2,765 to 5,926 s each on 4 vCPUs (AMD EPYC, Intel Xeon).", "r²SCAN relaxation in our DFT code, 128 runs (174 atoms): 174 to 1,104 s each on 16 vCPUs (AMD EPYC, Intel Xeon).", "HSE06 single point in our DFT code, 4 runs (174 atoms): 585 to 1,023 s each on 16 vCPUs (AMD EPYC, Intel Xeon)."]}